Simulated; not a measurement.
{"property": "XPS core-level shifts at a defect", "host": "monoclinic ZrO₂", "formula": "ZrO2", "space_group": "P2_1/c", "defect": "C on a site of O next to Ti on a site of Zr", "symbol": "C_O–Ti_Zr(-2)", "charge": -2, "series": ["Core-level shifts of C in monoclinic ZrO₂", "Core-level shifts of Ti in monoclinic ZrO₂", "Core-level shifts of the host's atoms around a guest on a site of O next to Ti on a site of Zr in monoclinic ZrO₂"], "method": "Every value is calculated by DFT, and not measured, in the plane-wave PAW program VASP 6.6.1. The cell has 144 sites, on a lattice from r²SCAN in our DFT code, with one mean-value k-point, a cutoff of 410 eV and the PAW files C, O, Ti_sv and Zr_sv. The start is the lowest state of this charge in an earlier search of many sites, shapes and spins, in r²SCAN and HSE06. Its relaxation is in the meta-GGA r²SCAN, as a closed shell. That state's bonds, charges and core levels are used to choose at most three atoms, within 5.5 Å of the defect. On that structure, r²SCAN, the screened hybrid HSE06 and the GGA PBEsol give each one's binding energy as the difference of two total energies (ΔSCF), without and with a whole core hole. Its electron leaves the cell, the valence electrons relax, and the atoms and the other core electrons are held. The hole has no spin, and there is no spin–orbit coupling. Such an energy holds a constant of the PAW file, so only its shift is given, from a reference in the same supercell. Our own code aligns each cell with the perfect one by its far atoms' core levels, and takes out the potential of a charged defect's images, as Kumagai and Oba's point charges (Phys. Rev. B 89, 195205) in the crystal's calculated static permittivity. Bader charges are from critic2, with the smooth valence density summed in the whole density's basins, so they can differ from all-electron ones. The warm-ups start from neutral atoms' density, which in a charged cell draws a harmless warning from VASP's mixer (BRMIX).", "definitions": "A positive shift is to a higher binding energy. It's that between two peaks of one sample, with one Fermi level, in the limit of few defects. A defect that moves the Fermi level also moves all the peaks together, which isn't counted. A charged defect's own potential is counted, with no screening by free carriers or by a nearby defect of the other sign. The initial-state part is from the Kohn–Sham core level in the ground state, and the screening part is the rest, which is negative where the electrons screen the hole better than at the reference. The final state is the one that an SCF with a closed shell reached, and there are no satellites, widths or intensities. Few atoms lie beside a dilute defect, so a shift doesn't show that its peak could be seen. A small v is a vacancy.", "lab_check": "This method missed its lab check, whose mark was a mean miss of 25%. On 36 shifts of a host's atom with one or two known bonds changed, r²SCAN's mean miss was 0.63 eV, or 56% of the measured shifts' mean size (59% in HSE06 and 52% in PBEsol). Of the 34 that were measured at 0.3 eV or more, it gave 33 the right sign and 1 almost no shift, but it gave the smaller shift of Si–H in silicon the wrong sign. All are lines of O, C, Si, Ge or As, so no metal's line was checked, and none was measured at a lone defect in a bulk crystal. They are of the same bond at a surface, at an interface or in a film, where its strain, screening and charge differ. Our shift was too large in 13 of the 14 where our defect was charged (mostly O–H), and too small in 15 of the 22 where it was neutral. On 6 shifts between two forms of a guest, mostly in heavily doped or implanted samples, r²SCAN's mean miss was 2.55 eV (89%), with every sign right. Most of that miss is from two shifts in SiO₂ between forms of opposite charge, which it made about 2.5 times too large.", "known_error": "In our tests in r²SCAN, a cell about twice as large moved 35 shifts at 16 charged defects by a mean 0.02 eV (1.5% of their mean size) and at most 0.08, and 12 shifts at 6 neutral ones by a mean 0.04 eV (6%) and at most 0.15, at a deep defect in silicon. A cutoff of 600 eV with harder PAW files for the light elements moved 20 shifts by a mean 0.01 eV (0.7%). Like atoms' core levels in the perfect cells differ by up to 0.04 eV, and mostly by under 0.01, so a shift of under 0.1 eV means little. Searching 61 defects again, with three times the random moves, found a lower state at 7 of their 183 stable charges (4%).", "lines": [{"line": "C 1s", "atom": "C1", "which": "the defect's own C", "neighbours_in_r²SCAN": "1 Ti at 1.90 Å and 3 Zr at 2.17 to 2.22 Å", "Bader_charge_in_r²SCAN_e": -1.63, "against": "the line of C_i(+4) in the same crystal", "note": "With the hole in the reference the lowest empty level lies only 0.03 eV in r²SCAN and 0.03 eV in PBEsol above the highest filled one, at this k-point. So some charge may have fallen towards that hole, or another final state may lie close by, and this shift is less sure.", "shift_eV": {"r²SCAN": -11.56, "HSE06": -12.0, "PBEsol": -10.66}, "agreement_between_methods": "The three methods agree on the sign. They span 1.34 eV, or 12% of their mean size.", "parts_in_r²SCAN_eV": {"initial_state": -9.94, "screening": -1.62}, "alignment_and_images_included_in_r²SCAN_eV": -1.06, "reference_sites_in_r²SCAN": [{"neighbours": "3 O at 1.28 to 1.29 Å and 3 Zr at 2.48 to 2.87 Å", "Bader_charge_e": 2.27}]}, {"line": "Ti 2p", "atom": "Ti2", "which": "the defect's own Ti", "neighbours_in_r²SCAN": "1 C at 1.90 Å and 6 O at 1.98 to 2.56 Å", "Bader_charge_in_r²SCAN_e": 2.1, "against": "the line of Ti_Zr(0) in the same crystal", "shift_eV": {"r²SCAN": -2.12, "HSE06": -2.42, "PBEsol": -1.95}, "agreement_between_methods": "The three methods agree on the sign. They span 0.47 eV, or 22% of their mean size.", "parts_in_r²SCAN_eV": {"initial_state": -1.87, "screening": -0.25}, "alignment_and_images_included_in_r²SCAN_eV": -0.3, "reference_sites_in_r²SCAN": [{"neighbours": "7 O at 1.88 to 2.33 Å", "Bader_charge_e": 2.31}]}, {"line": "O 1s", "atom": "O10", "which": "the O whose bonds the defect changes most, or one of several such, which is on or near a site of its own, 2.3 Å from the nearest part of the defect", "neighbours_in_r²SCAN": "2 Zr at 2.01 to 2.09 Å and 1 Ti at 2.30 Å", "Bader_charge_in_r²SCAN_e": -1.28, "against": "the line of O on the same kind of site in the perfect crystal", "shift_eV": {"r²SCAN": -0.88, "HSE06": -0.91, "PBEsol": -0.86}, "shift_from_the_mean_line_of_all_its_sites_eV": {"r²SCAN": -1.11, "HSE06": -1.16, "PBEsol": -1.08}, "agreement_between_methods": "The three methods agree on the sign. They span 0.05 eV, or 6% of their mean size.", "parts_in_r²SCAN_eV": {"initial_state": -0.74, "screening": -0.14}, "alignment_and_images_included_in_r²SCAN_eV": -0.34, "reference_sites_in_r²SCAN": [{"share": 0.5, "neighbours": "4 Zr at 2.15 to 2.27 Å", "Bader_charge_e": -1.36, "shift_from_the_mean_eV": 0.22}, {"is_this_atom's": true, "share": 0.5, "neighbours": "3 Zr at 2.05 to 2.16 Å", "Bader_charge_e": -1.3, "shift_from_the_mean_eV": -0.22}]}], "structure_in_r²SCAN": {"shape": "One C lies on a 4-fold site of O, with 1 Ti at 1.90 Å, 3 Zr at 2.17 to 2.22 Å and 5 O at 2.67 to 2.77 Å. One Ti lies on a 7-fold site of Zr, with 1 C at 1.90 Å and 6 O at 1.98 to 2.56 Å. Those two atoms are 1.90 Å apart. The site of O that holds C is of kind 1 of 2, which has 4 Zr at 2.15 to 2.27 Å in the perfect crystal.", "largest_force_eV_per_Å": 0.03, "triplet_above_the_closed_shell_at_this_structure_and_k_point_eV": 2.53, "nearest_and_most_shifted_atoms": {"columns": "atom, x, y and z (Å from the defect's middle), Bader charge (e), and initial-state shift (eV; C 1s, O 1s, Ti 2p and Zr 3d) from its own site in the perfect crystal, or for one of the defect's own atoms from its reference", "rows": ["C1 -0.473 0.656 0.497 -1.63 -9.94", "Ti2 0.473 -0.656 -0.497 +2.10 -1.87", "O3 2.250 0.216 -0.397 -1.26 -0.29", "O4 1.331 -1.547 1.209 -1.27 -0.38", "O5 -0.077 0.558 -2.138 -1.34 -0.44", "O6 -1.009 -2.006 0.302 -1.34 -0.48", "Zr7 0.095 2.178 1.933 +2.53 -0.88", "Zr8 -2.082 -0.408 1.500 +2.52 -0.87", "Zr9 -1.631 1.695 -1.080 +2.53 -0.85", "O10 1.695 -2.379 -1.398 -1.28 -0.74", "O11 -0.690 -1.969 -2.367 -1.34 -0.68", "O12 -2.972 0.283 -0.365 -1.30 -0.47", "O13 -1.055 3.299 0.305 -1.36 -0.39", "O14 -0.997 0.628 3.216 -1.35 -0.32", "O15 1.867 1.093 2.263 -1.30 -0.38", "Zr16 3.006 -0.431 1.514 +2.65 -0.36"]}, "references": {"C_i(+4)": "One C lies between the sites, with 3 O at 1.28 to 1.29 Å and 3 Zr at 2.48 to 2.87 Å.", "Ti_Zr(0)": "One Ti lies on a 7-fold site of Zr, with 7 O at 1.88 to 2.33 Å."}, "primitive_cell_Å": ["5.1534 0.0000 -0.0098", "0.0000 5.2249 0.0000", "-0.8617 0.0000 5.2606"], "supercell_matrix": [[-1, -2, -1], [1, -2, 1], [-2, 1, 1]], "nearest_image_Å": 12.5}, "run_times": ["r²SCAN relaxation in VASP, with core levels and a triplet's single point, 3 runs (144 to 145 atoms): 816 to 1,777 s each on 16 vCPUs (AMD EPYC, Intel Xeon).", "r²SCAN relaxation of the perfect cell in VASP, with core levels and Bader charges (144 atoms): 405 s on 16 vCPUs (AMD EPYC).", "r²SCAN single point in VASP, and its Bader charges in critic2, 4 runs (144 to 145 atoms): 231 to 344 s each on 16 vCPUs (AMD EPYC).", "r²SCAN single points without a core hole and with each, in VASP, from a semilocal warm-up, 4 runs (144 to 145 atoms): 598 to 1,216 s each on 16 vCPUs (AMD EPYC, Intel Xeon).", "HSE06 single point without a core hole, in VASP, from a semilocal warm-up, 4 runs (144 to 145 atoms): 667 to 1,571 s each on 16 vCPUs (AMD EPYC, Intel Xeon).", "HSE06 single point with a core hole, in VASP, from a semilocal warm-up, 7 runs (144 to 145 atoms): 857 to 10,480 s each on 16 vCPUs (AMD EPYC, Intel Xeon).", "PBEsol single points without a core hole and with each, in VASP, from a semilocal warm-up, 4 runs (144 to 145 atoms): 289 to 604 s each on 16 vCPUs (AMD EPYC, Intel Xeon).", "PBEsol single point without a core hole, in VASP, from a semilocal warm-up (144 atoms): 140 s on 16 vCPUs (AMD EPYC)."]}